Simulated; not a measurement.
{"formula": "NaBiTeS", "space_group": "R3m", "property": "effective masses", "method": {"name": "r²SCAN+rVV10 without spin–orbit coupling or phonons, as the bare bands' conductivity masses, averaged over each edge's carriers at 300 K", "program": "The DFT code and BoltzTraP2 26.3.1"}, "notes": ["A carrier's mass is the harmonic mean over directions.", "The distance to the next band is the least at one k-point, among the states within 0.1 eV of the edge.", "Spin–orbit coupling on its heavy atoms can change the masses markedly.", "Coordinates of k are in the reciprocal axes of the conventional cell.", "The remaining notes are on the crystal's structure and ground state.", "Without spin–orbit coupling, the gap in r²SCAN+rVV10 of a compound of Pb, Bi or Po can be far wider than the real one, as it is in PbTe and Bi₂Te₃.", "With spin–orbit coupling a gap in r²SCAN+rVV10 is usually too narrow, so it needn't be nearer the real one than the gap without."], "caution": "Some of these results are doubtful; see the notes after them.", "values": {"electron_mass_mₑ": 0.22, "electron_masses_by_direction_mₑ": {"in the ab plane": 0.15, "along c": 1.4}, "electron_density_of_states_mass_mₑ": 0.3, "effective_density_of_conduction_states_at_300_K_per_cm3": 4.1e+18, "conduction_bottom_at": "zone-boundary point k = (0, 0, 1.5)", "distance_to_the_next_conduction_band_eV": 0.83, "hole_mass_mₑ": 1.0, "hole_masses_by_direction_mₑ": {"in the ab plane": 0.82, "along c": 2.0}, "hole_density_of_states_mass_mₑ": 6.2, "effective_density_of_valence_states_at_300_K_per_cm3": 3.9e+20, "valence_top_at": "near k = (0.17, 0.17, 0)", "distance_to_the_next_valence_band_eV": 0.02}, "structure": {"cell": {"a": 4.234, "c": 21.397}, "sites": [["Na", "3a", 0, 0, 0], ["Bi", "3a", 0, 0, 0.4776], ["Te", "3a", 0, 0, 0.232], ["S", "3a", 0, 0, 0.7382]], "relaxed_in": "r²SCAN+rVV10", "starting_structure": "a calculated one from the Open Quantum Materials Database"}, "ground_state": {"method": "r²SCAN+rVV10", "program": "dft", "energy_above_hull_meV_per_atom": 20, "magnetic_order": "none"}, "notes_on_the_results": {"on_the_method": {"known_error": "Spin–orbit coupling takes much of this crystal's gap, so these masses can be far off, which our tests don't cover."}}, "run_times": {"this_property": ["r²SCAN+rVV10 single point with band energies, 7 runs (4 atoms, 108 k-points): from 7 s (bands at 1 k-point) to 46 s (bands at 320 k-points) on 4 vCPUs (Intel Xeon), summing to 2.0 min.", "BoltzTraP2, band interpolation and Boltzmann transport (4 atoms, 4 bands, 829 irreducible k-points): 38 s on 4 vCPUs (Intel Xeon).", "Together these used 11 vCPU-minutes."]}}